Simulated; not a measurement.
{"material": "amorphous SiO₂/largely crystalline HfO₂ with an oxide layer of 75% Sn and 25% C", "family": "dipole layers between amorphous silica and largely crystalline hafnia", "design": {"dopant": "C", "codopant": "Sn", "share": 75}, "added_cations_1e14_per_cm2": {"C": 1.81, "Sn": 5.44}, "method": "Learned potentials made this structure. NEP89 quenched the two films, and PET-MAD relaxed them, and then, with every mass set to 25 u, melted the middle of the stack at 5000 K, held it at 3200 K for 4.5 ps, cooled it to 1400 K in 9 ps and then to 100 K, and relaxed it. r²SCAN at 500 eV (PAW, Γ point, dipole correction) then relaxed it for up to 12 steps, towards 0.12 eV/Å. Atoms tagged 0 stayed where the potentials put them, and those tagged 2 moved as one body. The undoped stacks' and crystalline oxides' values were calculated beforehand in the DFT code, with the same PAW files. A threshold shift is the vacuum step of a blank, which is the same stack with a layer of HfO₂, less this stack's. In trials with C alone, no chain of bonds joined the silica to the hafnia in 12 of 16 cells. The shift of such a cell is that of two separate faces with the oxide between them, and not of a bonded gate stack. About half of the carbon was free CO₂.", "check_against_measurements": "This method missed its check: for six elements, differences between mean shifts were 0.32 V off, where 0.25 was allowed and predicting no change gives 0.44. That supports a large change's direction, and not its size. The other quantities are unchecked. No measured shift was compared for C. No measured shift was compared for Sn.", "limits": "There is no silicon channel, gate metal or fixed charge, and the layer was put at the interface by hand. The potentials have no explicit long-range electrostatics. PET-MAD's energies favour large dipoles more than r²SCAN's do, so it probably exaggerates differences between layers. The slab's free faces can set its gap. The melt's height is fixed by an assumed volume for each oxide, which the added thickness mostly repeats.", "note": "This is one small glass. Its step scatters from glass to glass by 0.6 to 1.2 V, depending on the layer, so only the mean of many is a prediction. A state's shares are as the DFT code divides it among the atoms, and another division would give other shares.", "zero_of_the_shifts": "The blank only adds HfO₂ to HfO₂, which should shift nothing, yet its vacuum step lies 0.26 ± 0.05 V from that of the stack with no layer, for an unknown cause. So the zero of these shifts is unsure by about that much, and those from the blank were mostly more negative than the measured ones. This layer's mean shift is negative from the blank and positive from the stack with no layer, so the calculation doesn't show which way it moves a threshold.", "threshold_shift_of_all_cells_V": {"mean": -0.036, "standard_error": 0.083, "cells": 109, "mean_from_the_stack_with_no_layer": 0.243}, "r2SCAN": {"vacuum_step_hafnia_less_silica_eV": -0.514, "slab_gap_eV": 2.414, "highest_filled_state_shares": {"Si": 0.0, "O": 0.94, "Hf": 0.06, "Sn": 0.0, "C": 0.0}, "lowest_empty_state_shares": {"Si": 0.05, "O": 0.58, "Hf": 0.03, "Sn": 0.34, "C": 0.0}, "threshold_shift_V": -0.734, "largest_force_left_eV_per_angstrom": 1.432, "dopants": {"C": {"effective_coordination_number": 2.44, "oxygen_bond_angstrom": 1.22, "share_of_its_oxygens_on_Si": 0.2, "share_of_its_oxygens_on_Hf": 0.2}, "Sn": {"effective_coordination_number": 4.64, "oxygen_bond_angstrom": 2.008, "share_of_its_oxygens_on_Si": 0.67, "share_of_its_oxygens_on_Hf": 0.21}}, "Si_O_Si_bridges": 39, "oxygens_on_one_Si": 18, "O_O_bonds": 0}, "structure_from_the_learned_potentials": {"cell_angstrom": [10.5, 10.5, 30.0], "elements": "Si O O O O O O Si O Si O O Si O Si Si O O O O O O O Si O Si Si Si O Si O O Si O Si O O O Si Si O O O O O O Si Si O O O O O O Si Si O O O O O Si Si O O O O Si O Si O Si Hf O O Hf O O Hf Hf Hf O O Hf O O Hf O O O O O O Hf Hf O O Hf O O O O O O O O Hf O O Hf O O Hf Hf O O Hf O O O O O O Hf O Hf O O O Hf O O O Hf Hf Hf Hf O O O O O Hf Hf O O Sn O O O O O O Sn Sn O O Sn O Sn C Sn O O O O C O", "tags": "111010101010111010011001010101100011111010010110000111001101001101000001211112221112221121212212111211121112221221221211222121111212212121212222111111111111111111111111", "positions_angstrom": [[8.113, 3.109, 11.781], [0.882, 2.726, 9.554], [9.263, 9.125, 15.126], [4.388, 4.452, 6.329], [0.871, 7.474, 14.453], [7.135, 4.186, 6.262], [9.66, 2.71, 11.456], [8.097, 5.47, 6.637], [4.539, 4.122, 20.748], [2.338, 1.19, 6.073], [6.336, 1.192, 10.058], [5.652, 2.505, 7.706], [5.077, 8.176, 9.76], [6.549, 8.864, 10.073], [10.197, 5.812, 17.187], [0.326, 8.301, 8.698], [3.88, 9.265, 9.757], [5.387, 7.601, 8.306], [7.51, 8.94, 7.24], [3.847, 0.904, 12.404], [5.946, 6.539, 12.978], [2.685, 3.723, 8.041], [7.8, 0.941, 7.83], [0.579, 3.257, 11.036], [9.202, 10.196, 5.684], [10.317, 2.974, 17.733], [0.176, 9.542, 6.016], [9.812, 7.576, 14.806], [9.549, 5.746, 5.936], [2.802, 1.418, 11.322], [4.22, 4.673, 11.857], [5.148, 8.707, 6.044], [6.307, 1.23, 8.478], [0.181, 9.492, 7.63], [2.51, 9.256, 10.638], [8.129, 4.142, 13.0], [9.345, 8.206, 9.408], [4.602, 7.053, 10.827], [7.371, 5.132, 9.402], [5.132, 10.328, 6.301], [7.444, 1.754, 12.353], [1.743, 5.409, 6.101], [5.978, 4.854, 8.542], [1.831, 2.581, 11.999], [0.517, 6.892, 7.908], [3.387, 2.045, 9.937], [4.578, 6.236, 12.237], [0.481, 6.482, 6.334], [0.49, 7.967, 5.548], [2.345, 2.781, 5.615], [3.814, 0.568, 5.755], [1.839, 0.234, 10.766], [1.428, 8.357, 9.87], [3.276, 6.452, 13.321], [2.765, 4.144, 6.471], [6.256, 7.944, 6.976], [7.564, 3.889, 10.434], [2.382, 8.215, 16.535], [8.501, 5.274, 8.212], [0.25, 10.072, 16.516], [6.557, 0.323, 5.638], [7.849, 10.387, 6.569], [4.05, 9.86, 13.012], [7.545, 6.524, 10.304], [1.267, 0.123, 5.443], [0.911, 4.797, 11.448], [5.297, 0.058, 7.926], [2.272, 2.344, 8.786], [1.971, 1.234, 7.657], [5.749, 4.013, 7.152], [7.004, 6.656, 6.357], [8.054, 8.106, 10.36], [10.006, 2.238, 24.121], [9.567, 1.98, 18.833], [7.084, 3.884, 20.877], [0.678, 5.859, 20.428], [7.049, 9.178, 18.919], [3.608, 3.987, 24.548], [2.166, 7.486, 23.026], [4.756, 5.735, 24.114], [3.161, 7.623, 18.471], [0.288, 2.443, 16.313], [1.844, 9.121, 18.906], [10.004, 5.737, 24.13], [6.006, 5.736, 22.529], [6.048, 0.485, 24.496], [0.373, 2.677, 20.51], [4.119, 6.556, 16.767], [8.856, 7.489, 24.557], [2.27, 4.384, 14.633], [8.86, 0.494, 24.556], [3.791, 2.161, 19.383], [8.857, 3.986, 24.552], [4.755, 9.233, 24.12], [0.642, 9.112, 20.498], [0.756, 9.231, 22.545], [5.268, 4.59, 18.531], [5.639, 2.225, 20.43], [6.524, 1.784, 18.7], [0.799, 3.989, 24.494], [10.129, 6.612, 18.607], [4.689, 7.184, 19.895], [9.879, 4.297, 20.55], [3.284, 9.234, 22.732], [7.116, 7.438, 20.915], [9.5, 9.558, 19.455], [5.905, 5.763, 17.151], [8.535, 2.239, 22.732], [0.8, 0.488, 24.494], [7.421, 7.488, 23.023], [7.338, 0.609, 20.867], [3.608, 7.486, 24.547], [10.007, 9.237, 24.132], [5.991, 5.482, 20.374], [8.534, 9.24, 22.745], [3.28, 5.736, 22.731], [8.001, 0.543, 18.936], [0.762, 2.236, 22.539], [4.364, 9.295, 18.621], [4.654, 0.267, 20.661], [0.754, 5.74, 22.543], [3.287, 2.235, 22.738], [6.049, 3.992, 24.495], [3.252, 4.041, 19.041], [3.608, 0.484, 24.551], [5.626, 9.01, 20.308], [1.903, 3.983, 20.895], [2.729, 0.816, 17.212], [9.863, 7.437, 20.881], [7.422, 0.489, 23.028], [1.925, 7.534, 20.946], [8.533, 5.739, 22.742], [6.048, 7.482, 24.49], [8.485, 7.726, 19.426], [7.419, 3.989, 23.023], [3.131, 0.307, 19.171], [4.755, 2.236, 24.127], [1.584, 0.546, 20.693], [6.009, 2.242, 22.544], [3.385, 3.717, 17.032], [0.798, 7.488, 24.504], [6.009, 9.232, 22.538], [2.17, 3.985, 23.022], [2.171, 0.485, 23.024], [8.878, 7.036, 13.607], [9.51, 4.37, 17.501], [2.234, 10.045, 15.739], [7.178, 6.364, 18.544], [3.751, 9.512, 14.537], [5.754, 1.468, 15.205], [1.196, 3.159, 18.653], [8.578, 10.353, 16.852], [2.276, 5.867, 19.054], [7.472, 5.727, 13.829], [2.238, 2.618, 15.964], [9.342, 6.718, 16.13], [5.594, 9.581, 12.631], [2.444, 6.505, 15.38], [2.092, 1.199, 14.616], [2.438, 4.585, 12.705], [9.54, 9.882, 16.204], [6.926, 0.035, 11.556], [2.982, 8.927, 12.146], [8.363, 9.122, 11.607], [1.175, 5.614, 16.633], [6.738, 5.187, 15.516], [6.742, 1.956, 15.569], [7.724, 2.451, 15.929]]}, "structure_after_r2SCAN": {"cell_angstrom": [10.5, 10.5, 30.0], "elements": "Si O O O O O O Si O Si O O Si O Si Si O O O O O O O Si O Si Si Si O Si O O Si O Si O O O Si Si O O O O O O Si Si O O O O O O Si Si O O O O O Si Si O O O O Si O Si O Si Hf O O Hf O O Hf Hf Hf O O Hf O O Hf O O O O O O Hf Hf O O Hf O O O O O O O O Hf O O Hf O O Hf Hf O O Hf O O O O O O Hf O Hf O O O Hf O O O Hf Hf Hf Hf O O O O O Hf Hf O O Sn O O O O O O Sn Sn O O Sn O Sn C Sn O O O O C O", "tags": "111010101010111010011001010101100011111010010110000111001101001101000001211112221112221121212212111211121112221221221211222121111212212121212222111111111111111111111111", "positions_angstrom": [[8.141, 3.128, 11.786], [0.887, 2.737, 9.55], [9.366, 9.165, 15.018], [4.388, 4.452, 6.329], [0.881, 7.4, 14.347], [7.135, 4.186, 6.262], [9.678, 2.717, 11.446], [8.097, 5.47, 6.637], [4.548, 4.325, 20.688], [2.338, 1.19, 6.073], [6.342, 1.193, 10.056], [5.652, 2.505, 7.706], [5.08, 8.202, 9.752], [6.557, 8.885, 10.057], [10.155, 5.895, 17.118], [0.326, 8.301, 8.698], [3.885, 9.293, 9.749], [5.387, 7.601, 8.306], [7.51, 8.94, 7.24], [3.893, 0.943, 12.371], [6.006, 6.502, 12.909], [2.685, 3.723, 8.041], [7.8, 0.941, 7.83], [0.593, 3.278, 11.032], [9.202, 10.196, 5.684], [10.368, 3.093, 17.659], [0.176, 9.542, 6.016], [9.832, 7.599, 14.702], [9.549, 5.746, 5.936], [2.823, 1.462, 11.319], [4.184, 4.715, 11.818], [5.148, 8.707, 6.044], [6.307, 1.23, 8.478], [0.181, 9.492, 7.63], [2.517, 9.297, 10.636], [8.181, 4.156, 13.009], [9.346, 8.205, 9.399], [4.618, 7.089, 10.821], [7.372, 5.14, 9.405], [5.132, 10.328, 6.301], [7.462, 1.771, 12.346], [1.743, 5.409, 6.101], [5.978, 4.854, 8.542], [1.861, 2.636, 11.978], [0.517, 6.892, 7.908], [3.402, 2.054, 9.917], [4.601, 6.257, 12.219], [0.481, 6.482, 6.334], [0.49, 7.967, 5.548], [2.345, 2.781, 5.615], [3.814, 0.568, 5.755], [1.852, 0.274, 10.775], [1.437, 8.393, 9.86], [3.326, 6.531, 13.295], [2.765, 4.144, 6.471], [6.256, 7.944, 6.976], [7.582, 3.908, 10.442], [2.304, 8.334, 16.502], [8.501, 5.274, 8.212], [0.281, 10.264, 16.369], [6.557, 0.323, 5.638], [7.849, 10.387, 6.569], [4.074, 9.911, 13.001], [7.539, 6.542, 10.282], [1.267, 0.123, 5.443], [0.885, 4.831, 11.431], [5.297, 0.058, 7.926], [2.272, 2.344, 8.786], [1.971, 1.234, 7.657], [5.749, 4.013, 7.152], [7.004, 6.656, 6.357], [8.053, 8.116, 10.352], [10.034, 2.446, 24.038], [9.625, 2.099, 18.756], [7.11, 4.092, 20.78], [0.666, 6.034, 20.35], [7.038, 9.379, 18.859], [3.636, 4.195, 24.464], [2.193, 7.694, 22.942], [4.784, 5.944, 24.03], [3.106, 7.819, 18.502], [0.35, 2.596, 16.234], [1.828, 9.362, 18.817], [10.032, 5.946, 24.046], [6.034, 5.944, 22.446], [6.076, 0.693, 24.412], [0.391, 2.848, 20.443], [4.102, 6.724, 16.731], [8.884, 7.697, 24.473], [2.281, 4.491, 14.599], [8.887, 0.702, 24.472], [3.864, 2.354, 19.285], [8.885, 4.194, 24.468], [4.782, 9.441, 24.036], [0.643, 9.323, 20.417], [0.783, 9.439, 22.461], [5.283, 4.76, 18.489], [5.702, 2.442, 20.335], [6.562, 1.978, 18.588], [0.827, 4.197, 24.411], [10.084, 6.741, 18.508], [4.681, 7.357, 19.862], [9.897, 4.47, 20.469], [3.311, 9.442, 22.648], [7.138, 7.636, 20.825], [9.505, 9.739, 19.37], [5.877, 5.9, 17.086], [8.563, 2.447, 22.649], [0.827, 0.696, 24.411], [7.449, 7.696, 22.939], [7.41, 0.852, 20.772], [3.635, 7.694, 24.463], [10.034, 9.445, 24.048], [5.999, 5.683, 20.308], [8.562, 9.448, 22.662], [3.308, 5.944, 22.647], [8.012, 0.716, 18.846], [0.79, 2.445, 22.455], [4.35, 9.46, 18.589], [4.706, 0.467, 20.59], [0.782, 5.949, 22.459], [3.314, 2.443, 22.654], [6.076, 4.201, 24.411], [3.263, 4.22, 18.988], [3.636, 0.692, 24.467], [5.628, 9.181, 20.245], [1.916, 4.163, 20.809], [2.798, 0.978, 17.16], [9.886, 7.631, 20.777], [7.45, 0.697, 22.944], [1.958, 7.75, 20.807], [8.561, 5.947, 22.658], [6.075, 7.69, 24.407], [8.489, 7.918, 19.328], [7.447, 4.197, 22.939], [3.171, 0.516, 19.142], [4.782, 2.444, 24.043], [1.62, 0.751, 20.636], [6.036, 2.45, 22.46], [3.42, 3.921, 16.96], [0.826, 7.696, 24.42], [6.036, 9.44, 22.454], [2.198, 4.194, 22.938], [2.199, 0.693, 22.94], [8.87, 7.075, 13.51], [9.492, 4.45, 17.445], [2.277, 10.183, 15.726], [7.152, 6.593, 18.42], [3.789, 9.604, 14.536], [5.424, 2.1, 15.086], [1.235, 3.301, 18.584], [8.605, 10.349, 16.751], [2.251, 6.026, 18.97], [7.514, 5.737, 13.837], [2.312, 2.745, 15.924], [9.303, 6.751, 16.013], [5.622, 9.612, 12.638], [2.444, 6.588, 15.397], [2.177, 1.322, 14.575], [2.415, 4.702, 12.686], [9.59, 9.955, 16.091], [6.946, 0.052, 11.556], [3.003, 8.978, 12.144], [8.377, 9.146, 11.583], [1.14, 5.69, 16.59], [6.696, 5.19, 15.478], [6.525, 2.255, 15.408], [7.647, 2.368, 15.712]]}, "run_times": ["melt and quench of 2 cells with the learned potential PET-MAD, 64 runs (168 atoms): 2,251 to 5,944 s each on 4 vCPUs (AMD EPYC, Intel Xeon).", "r²SCAN relaxation, 119 runs (168 atoms): 182 to 920 s each on 16 vCPUs (AMD EPYC, Intel Xeon).", "HSE06 single point, 4 runs (168 atoms): 528 to 928 s each on 16 vCPUs (AMD EPYC, Intel Xeon)."]}